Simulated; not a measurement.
{"formula": "TlAcTeO6", "space_group": "P-31c", "property": "orbital make-up of the electronic states", "method": {"name": "r²SCAN, with Löwdin's projections of the states", "program": "our DFT code", "known_error": "In our tests on 61 crystals, our DFT code and VASP agreed within 0.05 eV on a centre and 1 point on a share nine times in ten, but another choice of orbitals often changes a share by 10 to 60% of itself, and typically moves a centre by 0.1 eV, or by 0.3 for an early metal's d and 0.7 for a metal's p."}, "notes": ["Our DFT code projects the states on free atoms' orbitals, made orthogonal by Löwdin's method, and our own script averages over energy, so counts and shares are approximate.", "A shell's centre is the mean energy of the middle 80% of its filled states, over all its element's atoms, and its marks are the means around their 10% and 90% points. Its count includes its share of the bonds, so a formally empty shell has one too.", "What a shell has below the lowest energy that is counted, as in the 2s bands of N, O and F, is left out, so its count can be short.", "Energies are from the valence-band top, and states are counted down to −12 eV, or −17 for Tl 6s and Te 5s. A shell may have gaps between its marks, so its centre is a mean and needn't be a level. Weight in a distant band can pull a mark far out, and the centre too.", "The shares of the highest filled and the lowest empty state are means over any states that are degenerate with them. Those within 0.3 eV can differ, since a flatter band nearby can outweigh that state.", "The rest of the states lies in shells that aren't named, such as most elements' outer s, or in no orbital, as between the atoms. At the lowest empty state it is so large that the named shells are a poor description. Most metals' empty p shells aren't projected on, so their neighbours' counts and shares take in part of that weight.", "The d shell of Ac is wide enough to take in part of the neighbours' states, so its weight in the filled states can be too high.", "The f shell of Ac is empty in the free atom, so its count is mixed in from other states, and its weight in the filled states depends much on the projection.", "These states are calculated without spin–orbit coupling, which would split Te 5p and Tl 6p.", "The remaining notes are on the crystal's structure and ground state.", "The gap in r²SCAN is typically 20 to 30% too narrow, by our tests."], "values": {"filled_shells": {"Tl 6s": {"electrons_per_atom": 0.7, "centre_eV": -5.21, "lower_mark_eV": -6.4, "upper_mark_eV": -4.5}, "Tl 6p": {"electrons_per_atom": 0.7, "centre_eV": -2.81, "lower_mark_eV": -4.9, "upper_mark_eV": -1.4}, "Ac 6d": {"electrons_per_atom": 0.9, "centre_eV": -2.67, "lower_mark_eV": -5.7, "upper_mark_eV": -0.8}, "Ac 5f": {"electrons_per_atom": 0.4, "centre_eV": -2.09, "lower_mark_eV": -5.2, "upper_mark_eV": -0.4}, "Te 5s": {"electrons_per_atom": 0.7, "centre_eV": -8.81, "lower_mark_eV": -10.8, "upper_mark_eV": -8.4}, "Te 5p": {"electrons_per_atom": 1.3, "centre_eV": -4.75, "lower_mark_eV": -5.5, "upper_mark_eV": -4.1}, "O 2p": {"electrons_per_atom": 4.9, "centre_eV": -2.0, "lower_mark_eV": -5.2, "upper_mark_eV": -0.3}}, "shares_within_0.3_eV_of_the_valence_band_top_percent": {"O 2p": 93, "Ac 6d": 1, "Ac 5f": 1, "the rest": 5}, "shares_within_0.3_eV_of_the_conduction_band_bottom_percent": {"O 2p": 28, "Tl 6s": 25, "Te 5s": 7, "the rest": 39}, "shares_of_the_highest_filled_state_percent": {"O 2p": 94, "Ac 6d": 1, "the rest": 5}, "shares_of_the_lowest_empty_state_percent": {"O 2p": 25, "Tl 6s": 24, "Te 5s": 7, "the rest": 44}}, "structure": {"cell": {"a": 5.56, "c": 10.496}, "sites": [["Tl", "2c", "1/3", "2/3", 0.25], ["Ac", "2b", 0, 0, 0], ["Te", "2d", "2/3", "1/3", 0.25], ["O", "12i", 0.0435, 0.388, 0.6435]], "relaxed_in": "r²SCAN", "starting_structure": "a calculated one from the Alexandria database"}, "ground_state": {"method": "r²SCAN", "program": "our DFT code", "energy_above_hull_meV_per_atom": 0, "magnetic_order": "none"}, "run_times": {"this_property": ["Our DFT code, r²SCAN single point with density of states (18 atoms, 75 k-points, 864-point k-mesh for the density of states): 39 s on 16 vCPUs (Intel Xeon)."]}}